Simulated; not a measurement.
{"formula": "Ba3MgGa4", "space_group": "Pmmn", "property": "Bader charges", "method": {"name": "r²SCAN, with Bader's analysis of the density", "program": "our DFT code", "known_error": "In our tests on over 100 crystals, our DFT code's and VASP's mean charges of an element differed by 0.01 e in the median, and by about 0.3 e at most, in perchlorates, where our DFT code's match a calculation with all the electrons."}, "notes": ["Sites are numbered by element in the order of the structure's list, and are given only where an element's atoms differ by 0.05 e or more.", "A Bader charge is not an oxidation state: in a salt it's usually smaller, and in an alloy it also counts how the atoms share the space.", "Our own script averages the atoms' charges, and gives any maximum of the density on a bond between two like atoms of a non-metal or metalloid to those atoms.", "Electrons between the atoms, as in an electride, count as an atom's unless the density has a maximum there."], "values": {"mean_charges_e": {"Ba": 1.11, "Mg": 1.2, "Ga": -1.14}, "charges_of_unlike_sites_e": {"Ba1": 1.08, "Ba2": 1.13, "Ga1": -1.16, "Ga2": -1.11}, "mean_basin_volumes_Å3": {"Ba": 32.4, "Mg": 10.4, "Ga": 35.3}}, "structure": {"origin_choice": 2, "cell": {"a": 6.278, "b": 12.783, "c": 6.202}, "sites": [["Ba", "2a", 0.25, 0.25, 0.0562], ["Ba", "4e", 0.25, 0.0094, 0.6876], ["Mg", "2b", 0.25, 0.75, 0.7858], ["Ga", "4e", 0.25, 0.6418, 0.1923], ["Ga", "4f", 0.0182, 0.25, 0.5553]], "relaxed_in": "r²SCAN", "starting_structure": "a calculated one from the Alexandria database"}, "ground_state": {"method": "r²SCAN", "program": "our DFT code", "energy_above_hull_meV_per_atom": 91, "magnetic_order": "none"}, "run_times": {"this_property": ["Our DFT code, r²SCAN single point with Bader charges (16 atoms, 180 k-points): 23 s on 16 vCPUs (Intel Xeon)."]}}